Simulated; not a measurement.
{"formula": "Y4Au5Zn3", "space_group": "Pm", "property": "relaxed structure and formation energy", "method": {"name": "r²SCAN", "program": "our DFT code", "known_error": "On alloys and other crystals with few anions or none in our tests, it missed measured formation enthalpies by 0.05 eV per atom and volumes by 1.5% on average. Its competing phases and elements may have used any of our builds. Put on one zero, their energies agreed within 0.13 meV per atom in nine of ten, but about one magnetic run in fifty ended in another state."}, "notes": ["A learned potential took the relaxation's first steps, and DFT finished it. No distortion of lower symmetry was looked for, except any that an order of spins or orbitals brings, so the crystal may be unstable against one.", "The values with spin–orbit coupling rest on a further run, with no atom moved. All the others leave it out. In our tests on six compounds, our DFT code and VASP differed by 0.01 eV per atom on average in the coupling's effect on the formation energy.", "The hull is built from a list of measured and predicted phases of these elements, in the same method. Most of those were relaxed by a learned potential and then loosely by DFT, which in a few left the potential's cell as it was.", "In our tests the cohesive energies of 22 transition metals missed by 0.4 eV per atom on average, and a compound carries its elements' errors in proportion.", "The states at the Fermi level are averaged over about 0.1 eV.", "A label such as Y1 counts that element's sites, in the structure's order.", "The formation energy is relative to hcp Y (ferromagnetic in r²SCAN, unlike the real metal; the moments lower that metal by about 40 meV per Y atom), fcc Au and hcp Zn.", "Our list of phases has no other structure of this formula, so none was compared."], "structure": {"cell": {"a": 6.9, "b": 4.545, "c": 7.882, "beta": 89.95}, "sites": [["Y", "1a", 0, 0, 0], ["Y", "1a", 0.5008, 0, 0.9264], ["Y", "1b", 0.0131, 0.5, 0.4184], ["Y", "1b", 0.5084, 0.5, 0.4938], ["Au", "1a", 0.2192, 0, 0.6399], ["Au", "1a", 0.2936, 0, 0.2976], ["Au", "1a", 0.7343, 0, 0.2995], ["Au", "1b", 0.2839, 0.5, 0.1006], ["Au", "1b", 0.7788, 0.5, 0.798], ["Zn", "1a", 0.8071, 0, 0.6309], ["Zn", "1b", 0.1894, 0.5, 0.785], ["Zn", "1b", 0.7037, 0.5, 0.1291]], "relaxed_in": "r²SCAN", "before_relaxation": {"source": "a guess, made by putting other elements into another crystal's structure, and relaxing or resizing it with learned potentials", "space_group": "Pm", "cell": {"a": 6.869, "b": 4.557, "c": 7.894, "beta": 90.13}, "sites": [["Y", "1a", 0, 0, 0], ["Y", "1a", 0.4985, 0, 0.9368], ["Y", "1b", 0.0127, 0.5, 0.4279], ["Y", "1b", 0.5053, 0.5, 0.4937], ["Au", "1a", 0.2214, 0, 0.6444], ["Au", "1a", 0.2915, 0, 0.303], ["Au", "1a", 0.7352, 0, 0.3018], ["Au", "1b", 0.2787, 0.5, 0.1087], ["Au", "1b", 0.7749, 0.5, 0.8016], ["Zn", "1a", 0.7973, 0, 0.6345], ["Zn", "1b", 0.1954, 0.5, 0.7906], ["Zn", "1b", 0.7107, 0.5, 0.1328]]}}, "values": {"formation_energy_eV_per_atom": -0.777, "energy_above_hull_meV_per_atom": 15, "cohesive_energy_eV_per_atom": 3.94, "band_gap_eV": 0.0, "states_at_fermi_level_per_eV_per_atom": 0.57, "unenhanced_sommerfeld_coefficient_mJ_per_K2_per_mol_of_atoms": 1.35, "density_g_per_cm3": 10.32, "volume_Å3_per_atom": 20.6, "magnetic_order": "none", "formation_energy_with_spin_orbit_eV_per_atom": -0.809, "band_gap_with_spin_orbit_eV": 0.0, "states_at_fermi_level_with_spin_orbit_per_eV_per_atom": 0.53, "dimensions_of_bonding": 3, "is_polar": true, "nearest_neighbours_Å": {"Au–Zn": 2.55, "Au–Au": 2.75, "Y–Au": 2.98}, "neighbours": {"Y1 and Y2": "7 Au at 2.98 to 3.35 Å, 5 Zn at 3.11 to 3.32 Å and 2 Y at 3.49 to 3.50 Å", "Y3 and Y4": "8 Au at 3.04 to 3.47 Å, 4 Zn at 3.12 to 3.25 Å and 2 Y at 3.47 to 3.53 Å", "Au1 and Au3": "3 Zn at 2.55 to 2.84 Å, 1 Au at 2.75 to 3.04 Å and 6 Y at 2.98 to 3.35 Å", "Au2": "4 Au (3 at 2.75 and 1 at 3.04 Å) and 6 Y at 3.10 to 3.26 Å", "Au4": "2 Zn at 2.57 and 2.91 Å, 2 Au at 2.75 Å and 6 Y at 3.05 to 3.47 Å", "Au5": "4 Zn (2 at 2.63, 1 at 2.66 and 1 at 2.84 Å) and 6 Y at 3.04 to 3.40 Å", "Zn1 and Zn3": "4 Au at 2.63 to 2.91 Å and 6 Y at 3.11 to 3.25 Å", "Zn2": "4 Au (2 at 2.55, 1 at 2.57 and 1 at 2.84 Å) and 6 Y at 3.12 to 3.32 Å"}, "shortest_distances_of_other_pairs_Å": {"Zn–Zn": 3.69}, "lowest_mixture_of_other_formulas": [{"formula": "YAuZn", "space_group": "Pnma", "share_of_atoms": 0.75, "formation_energy_eV_per_atom": -0.749, "structure_is_by_analogy": true}, {"formula": "YAu2", "space_group": "I4/mmm", "share_of_atoms": 0.25, "formation_energy_eV_per_atom": -0.919, "structure_is_from": "the Materials Project"}], "energy_above_that_mixture_meV_per_atom": 15}, "notes_on_the_results": {"notes": ["The relaxed crystal is itself among the listed phases, one built by analogy with a form of Nd₄Au₅Zn₃.", "No lower state came from starting with parallel or opposed spins."]}, "run_times": {"relaxation_and_ground_state": ["The learned potential PET-MAD, first guess at the structure, which DFT may not use (12 atoms): 13 s on 4 vCPUs (AMD EPYC).", "Our DFT code, r²SCAN single point, 3 runs (12 atoms): from 27 s (144 k-points, light settings) to 39 s (48 k-points, spin-polarised) on 4 vCPUs (AMD EPYC), summing to 96 s.", "Our DFT code, r²SCAN single point, 12 runs: from 14 s (12 atoms, 144 k-points, spin-polarised, light settings) to 37 s (24 atoms, 72 k-points, spin-polarised, light settings) on 16 vCPUs (AMD EPYC), summing to 3.9 min.", "Our DFT code, r²SCAN relaxation (12 atoms, 144 k-points, 5 steps): 21 s on 16 vCPUs (AMD EPYC).", "Our DFT code, r²SCAN single point with band energies (12 atoms, 180 k-points, bands at 270 k-points): 28 s on 16 vCPUs (AMD EPYC).", "Our DFT code, r²SCAN single point with density of states (12 atoms, 105 k-points, 840-point k-mesh for the density of states): 27 s on 16 vCPUs (AMD EPYC).", "Our DFT code, r²SCAN+SOC single point with density of states (12 atoms, 105 k-points, 840-point k-mesh for the density of states): 95 s on 16 vCPUs (AMD EPYC).", "Together these used 1.9 vCPU-hours."]}}